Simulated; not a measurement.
{"molecule": "Ni(C2H4)(CO)", "what": "The cross section and rate for the ionisation of carbonyl(ethylene)nickel by electrons, with its polarisability, in the gas", "formula": "C3H4NiO", "ligands": {"C2H4": "ethylene", "CO": "carbonyl"}, "about": "Each species is calculated as one molecule in vacuum, in its lowest form found. Molecules are chosen to fill series, and some have never been made.", "series": ["The ions of M(C2H4)(CO), in the gas", "The ions of Ni(CO)L (L neutral), in the gas", "The ions of Ni(C2H4)(CO)ₙ, in the gas"], "method": {"structure": "The lowest form found of the neutral, a singlet, from starts that the learned potential OrbMol-v2 proposed. It was relaxed in ωB97X-D3(BJ), in PySCF.", "cross_section": "The binary-encounter-Bethe (BEB) model of Kim and Rudd (Phys. Rev. A 50, 3954), a formula with no fitted constant, on the binding and kinetic energies of Hartree–Fock orbitals from PySCF 2.15.1. Those are in def2-TZVP. The level with the largest share (47%) of the orbital that ωB97X-D3(BJ)'s ion lacks is moved to ωB97M-V's vertical ionisation energy, as is any that lies above that, and the others keep Hartree–Fock's energies, which are often too deep. The rates depend strongly on those levels, so they're rougher than the peak. It's the total over all the ions that a collision gives, but leaves out excitation followed by autoionisation. Orbitals of like energies are listed together. Atoms beyond Ne have that basis uncontracted, and SBKJC core potentials, after Huo and Kim (Chem. Phys. Lett. 319, 576). Ionisation from those cores is left out.", "on_G₀W₀'s_levels": "The same sum, on ωB97X-D3(BJ)'s orbitals in that basis, with their binding energies from PySCF's G₀W₀ (density-fitted, by analytic continuation), and with no level moved. Each estimates a band of the photoelectron spectrum, without spin–orbit coupling, though beyond about 20 eV a real band often breaks up into satellites. Levels that DFT puts deeper than 40 eV only keep DFT's energies, and are marked so. A level's make-up is Löwdin's, in the free atoms' orbitals.", "dipole_and_polarisability": "ωB97M-V without its VV10 term, in PySCF, with all electrons in x2c-TZVPPall and diffuse functions. The polarisability is the electronic part alone, from the dipole in small static fields."}, "checks_against_measurements": ["On 1 measured peak cross section of a transition metal's compound, BEB on Hartree–Fock's levels is off by 0.30 Å² (2.0%), but that is too few to judge. BEB on G₀W₀'s levels is off by 9.7%.", "The rates, and the cross sections away from the peak, aren't checked.", "On 23 measured first photoelectron bands of transition metals' compounds (mostly closed shells), G₀W₀ is off by a mean of 0.25 eV (2.6%) and at most 0.7 eV, which passes the limit of 5% that was set beforehand. Their deeper levels aren't checked.", "On 16 measured polarisabilities (of hydrides, halides, three metallocenes and OsO4), ωB97M-V is off by a mean of 0.31 Å³ (3.6%), which passes the limit of 6% that was set beforehand, as do its trends. It had no case like this one, so this counts as unchecked."], "doubts": ["Some of these results are doubtful; see the notes after them."], "vertical_ionisation_energy_eV": {"ωB97M-V": 7.23, "PBE0-D3(BJ)": 7.32, "r²SCAN-D4": 7.83, "B2GP-PLYP-D3(BJ)": 8.72, "CCSD(T)": 7.75}, "Hartree–Fock_orbitals_[binding_eV,kinetic_eV,electrons]": [[8.2, 139.7, 2], [9.9, 121.9, 2, "moved to the ionisation energy"], [10.8, 202.5, 2], [11.2, 215.3, 4], [11.7, 112.2, 2], [13.7, 34.4, 2], [15.8, 41.0, 2], [17.2, 28.4, 2], [17.4, 55.8, 6], [21.6, 34.7, 2], [21.9, 70.2, 2], [27.9, 39.6, 2], [41.0, 77.8, 2], [84.0, 125.3, 6], [129.8, 66.1, 2], [306.7, 436.0, 6], [562.1, 794.4, 2]], "BEB_cross_section_Å²": {"8 eV": 0.0758, "10 eV": 0.409, "12 eV": 0.813, "15 eV": 1.65, "20 eV": 3.42, "30 eV": 6.65, "50 eV": 9.86, "70 eV": 11.0, "100 eV": 11.3, "200 eV": 10.0, "500 eV": 6.55, "1000 eV": 4.18}, "its_peak": {"eV": 97, "Å²": 11.3}, "BEB_rate_coefficient_for_Maxwellian_electrons_m³_per_s": {"kT = 2 eV": {"value": 4.8e-16, "with_the_methods'_highest_and_lowest_ionisation_energies": [2.7e-16, 4.8e-16]}, "kT = 3 eV": {"value": 2.7e-15, "with_the_methods'_highest_and_lowest_ionisation_energies": [1.9e-15, 2.7e-15]}, "kT = 5 eV": {"value": 1.4e-14, "with_the_methods'_highest_and_lowest_ionisation_energies": [1.2e-14, 1.4e-14]}, "kT = 10 eV": {"value": 7e-14, "with_the_methods'_highest_and_lowest_ionisation_energies": [6.3e-14, 7e-14]}}, "on_G₀W₀'s_levels": {"G₀W₀_levels_[binding_eV,kinetic_eV,electrons,make-up]": [[7.3, 193.5, 2, "82% Ni 3d"], [7.5, 226.3, 2, "97% Ni 3d"], [7.9, 161.2, 2, "68% Ni 3d, 23% C 2p"], [7.9, 198.5, 4, "84% Ni 3d"], [11.0, 48.4, 2, "82% C 2p"], [13.1, 30.6, 2, "50% C 2p, 46% H 1s"], [14.8, 39.4, 2, "64% C 2p, 21% H 1s"], [15.2, 61.4, 2, "29% C 2p, 24% O 2p"], [15.6, 55.3, 4, "65% O 2p, 30% C 2p"], [16.2, 27.2, 2, "65% C 2p, 28% H 1s"], [18.7, 69.7, 2, "50% O 2p, 22% C 2s"], [19.6, 35.9, 2, "35% H 1s, 35% C 2s"], [24.5, 40.4, 2, "64% C 2s, 21% H 1s"], [34.5, 78.8, 2, "58% O 2s"], [72.1, 125.1, 6, "100% Ni 3p", "DFT's"], [113.0, 65.9, 2, "98% Ni 3s", "DFT's"], [280.6, 435.4, 6, "99% C 1s", "DFT's"], [524.9, 793.7, 2, "100% O 1s", "DFT's"]], "BEB_cross_section_Å²": {"8 eV": 0.0893, "10 eV": 0.688, "12 eV": 1.34, "15 eV": 2.46, "20 eV": 4.93, "30 eV": 8.78, "50 eV": 12.3, "70 eV": 13.4, "100 eV": 13.6, "200 eV": 11.9, "500 eV": 7.75, "1000 eV": 4.94}, "its_peak": {"eV": 91, "Å²": 13.7}, "BEB_rate_coefficient_for_Maxwellian_electrons_m³_per_s": {"kT = 2 eV": 7.5e-16, "kT = 3 eV": 4.2e-15, "kT = 5 eV": 2.1e-14, "kT = 10 eV": 9.4e-14}, "agreement": "Its first level, at 7.34 eV, is 1% above ωB97M-V's vertical ionisation energy without its spin–orbit shift. Its peak is 21% above that on Hartree–Fock's levels, and its rate at kT = 3 eV is 53% above theirs."}, "in_ωB97M-V": {"dipole_moment_D": 1.41, "mean_polarisability_Å³": 10.6}, "atoms_in_ωB97X-D3(BJ)_Å": "Ni 0.000 0.000 0.000; C 0.624 -0.291 -1.861; C 1.673 -0.443 -0.967; H 0.504 0.634 -2.420; H 0.115 -1.162 -2.269; H 1.999 -1.429 -0.647; H 2.386 0.358 -0.797; C 0.022 0.142 1.748; O 0.109 0.219 2.883", "notes_on_the_results": {"doubts": ["ωB97M-V is 0.52 eV from CCSD(T) for the vertical ionisation energy, so the main value is unsure.", "CCSD(T) is unsure, since its triples move it by 0.90 eV for the vertical ionisation energy.", "The double hybrid lies 0.89 eV outside the other functionals' range for the vertical ionisation energy. Either side may be wrong, as where one determinant describes a species badly."]}, "run_times": ["ωB97X-D3(BJ) relaxations of a neutral species, with its vibrations, and its single points in four functionals and with spin–orbit coupling, and its ions at that structure, its Hartree–Fock orbitals and its dipole in small fields, in PySCF (9 atoms): 971 s on 4 vCPUs (AMD EPYC).", "ωB97X-D3(BJ) single points of a neutral and its cation, with the neutral's Hartree–Fock orbitals and G0W0 levels, in PySCF (9 atoms): 86 s on 4 vCPUs (Intel Xeon)."]}